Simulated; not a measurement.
{"formula": "YFeO3", "space_group": "Pnma", "property": "vacancy", "of": {"defect": "Y vacancy", "charge": 0}, "method": {"name": "r²SCAN+U (U = 2.5 eV on Fe) supercell, relaxed in a fixed cell", "program": "dft", "known_error": ""}, "notes": ["It is in an antiferromagnetic supercell of 80 atoms that repeats every 10.6 Å.", "In the compound the chemical potential of Y is at most its element's, and wherever it is lower, the vacancy costs less by as much.", "Only the neutral defect was calculated, though in a crystal with a gap a charged one may cost less.", "The remaining notes are on the crystal's structure and ground state.", "In our tests on oxides, the gap in r²SCAN with a U missed measured ones by 0.5 eV on average, and was about as often too wide as too narrow.", "r²SCAN+U can choose the wrong magnetic order, or give one to a crystal that really has none."], "values": {"formation_energy_with_its_atom_put_in_its_element_eV": 12.54, "element_as": "hcp Y (space group P6_3/mmc, ferromagnetic in r²SCAN, unlike the real metal; the moments lower that metal by about 40 meV per Y atom)", "change_of_net_moment_muB": 1.0}, "structure": {"cell": {"a": 5.602, "b": 7.628, "c": 5.286}, "sites": [["Y", "4c", 0.0687, 0.25, 0.4811], ["Fe", "4a", 0, 0, 0], ["O", "4c", 0.459, 0.25, 0.6128], ["O", "8d", 0.1958, 0.558, 0.6929]], "relaxed_in": "r²SCAN+U (U = 2.5 eV on Fe)", "starting_structure": "a measured one from the Crystallography Open Database"}, "ground_state": {"method": "r²SCAN+U", "program": "dft", "energy_above_hull_meV_per_atom": 0, "magnetic_order": "antiferromagnetic"}, "notes_on_the_results": {"notes": ["Relaxing moves the nearest atoms: 6 O by 0.08 to 0.37 Å outwards. The only distance that shortens by 0.4 Å or more, to under 3.6 Å, is O–Y, from 3.20 to 2.72 Å.", "The crystal's gap in r²SCAN+U is 2.69 eV, and the vacancy leaves 3.0 empty states in it, about 0.7 eV above the valence band, and 5.0 empty states in it, about 2.3 eV above the valence band. Further empty levels lie down to about 0.3 eV under the conduction band.", "If Y's charge in the crystal is +3, as was assumed, its vacancy leaves three holes. A U can hold them on single atoms, so relaxations were started with them on chosen atoms, and with none chosen. In the lowest, they go partly to 1 Fe at 3.1 Å, 1 Fe at 3.2 Å and 1 Fe at 6.2 Å from the empty site. The moment within those atoms' spheres is 3.2 to 3.3 μB, against 3.9 in the crystal. Of the five starts, two ended in that state. The start on 1 Fe at 3.1 Å, 1 Fe at 3.2 Å and 1 Fe at 3.4 Å ended with them partly on 1 Fe at 3.2 Å and 1 Fe at 3.4 Å, 0.16 eV higher, and with a net moment of 3.0 μB in the cell against the lowest's 1.0. The start on 1 Fe at 3.1 Å, 1 Fe at 3.2 Å and 1 Fe at 6.1 Å ended with them partly on 1 Fe at 3.1 Å, 1 Fe at 3.2 Å and 1 Fe at 3.4 Å, 0.02 eV higher. The start with none chosen ended with them partly on 1 Fe at 3.1 Å, 1 Fe at 3.2 Å and 1 Fe at 3.4 Å, 0.02 eV higher. No start put a lone hole on a single anion. Other placements may be lower.", "A learned potential (PET-OMat) gave DFT its first guess, and found no other low minimum by pushing the atoms around this vacancy. Four further starting structures for DFT had a new bond between two of the vacancy's anions, or one anion moved into the empty site. One of the second kind gave the lowest form. Also relaxed: the same site from its first guess, 0.03 eV higher (its largest move is O's 0.27 Å); the same site from a starting structure with bonded anions, 1.50 eV higher (its largest move is O's 1.19 Å and its shortest new contact is O–O at 1.47 Å)."]}, "run_times": {"this_property": ["The learned potential PET-OMat, relaxations of a supercell with a vacancy (79 atoms, 1 defect position): 42 s on 16 vCPUs (Intel Xeon).", "r²SCAN+U relaxation in a fixed cell, 19 runs (8 k-points, spin-polarised): from 51 s (80 atoms, 5 steps) to 8.7 min (79 atoms, 23 steps) on 16 vCPUs, summing to 77 min.", "r²SCAN+U single point (20 atoms, 32 k-points, spin-polarised): 21 s on 4 vCPUs (AMD EPYC).", "r²SCAN+U single point, 3 runs (spin-polarised): from 12 s (20 atoms, 64 k-points) to 1.9 min (79 atoms, 16 k-points) on 16 vCPUs, summing to 3.2 min.", "Together these used 22 vCPU-hours.", "Its runs, timed or not, include those on the perfect crystal, but not any shared ones behind its element's energy."]}}